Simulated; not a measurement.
{"series": "Fluorite oxides with 2 In on cation sites and 1 anion vacancy, in a cell of 32 formula units, as a (001) film at 0% strain", "what_changes": "the host", "about": "These values are gathered from the members' own records, and the series may have further members that aren't given here. A pair of members is compared in the methods that have both. The methods disagree on it if two put it in opposite orders, each by more than any stated margin, and it's otherwise too close to tell if one is within that margin. Signs are counted likewise. A percentage is null where the mean size is within the margin. Agreement between methods doesn't show that they're right.", "quantities": [{"quantity": "the monoclinic (P2₁/c) phase's energy over that of the polar phase in the film's named orientation, in meV per formula unit", "methods_and_checks": ["DFT, from structures that the learned potential PET-MAD proposed. Each semilocal functional has its own relaxations, and any other method is a single point on those of r²SCAN+rVV10. A film is a bulk cell, strained from its own composition's stress-free polar phase. This phase takes its lowest orientation on that plane in r²SCAN+rVV10, while the polar one that it's set against isn't turned. The other methods mostly keep that orientation, which needn't be their lowest. The nearest checks against measurements follow, for r²SCAN+rVV10. The tetragonal phase's energy over the monoclinic's at 0 K, against the heats of that change in hot HfO2 and ZrO2: 28% too high on 2 values (mark 30%); the change is 98% off. This missed our marks. Whether the dopants with which one lab found a high remanent polarisation (Y, La, Sr, Ba, Nd, Sm and Er) favour polar over monoclinic HfO2, at 6.25%, more than those with a low one (Al, Ga, In, Mg, Co and Ni): 42 of 42 pairs go the right way. This met our marks. The order within either group wasn't tested. Which way HfO2's phases move with more Y, Sr, Ba, Mg or Ce, against experiment: 5 of 6 go the right way. This met our marks. The wrong one is Mg's."], "members": [{"member": "HfO2", "r²SCAN+rVV10": -36.6, "r²SCAN": -50.6, "PBEsol": -50.4, "LDA": -40.9, "HSE06": -56.0}, {"member": "ZrO2", "r²SCAN+rVV10": -27.7, "r²SCAN": -40.7, "PBEsol": -42.9, "LDA": -31.3, "HSE06": -50.5}], "agreement": {"margin": 2.0, "all methods": {"on_each_member's_sign": {"agree": 2, "disagree": 0}, "on_each_pair's_order": {"agree": 1, "disagree": 0}}, "r²SCAN against r²SCAN+rVV10": {"on_each_member's_sign": {"agree": 2, "disagree": 0}, "on_each_pair's_order": {"agree": 1, "disagree": 0}, "mean_difference": -13.5, "mean_absolute_difference_as_percent_of_the_mean_size": 42.0, "mean_absolute_difference_in_changes_between_members_as_percent_of_their_mean_size": 11.2}, "PBEsol against r²SCAN+rVV10": {"on_each_member's_sign": {"agree": 2, "disagree": 0}, "on_each_pair's_order": {"agree": 1, "disagree": 0}, "mean_difference": -14.5, "mean_absolute_difference_as_percent_of_the_mean_size": 45.1, "mean_absolute_difference_in_changes_between_members_as_percent_of_their_mean_size": 15.7}, "LDA against r²SCAN+rVV10": {"on_each_member's_sign": {"agree": 2, "disagree": 0}, "on_each_pair's_order": {"agree": 1, "disagree": 0}, "mean_difference": -3.95, "mean_absolute_difference_as_percent_of_the_mean_size": 12.3, "mean_absolute_difference_in_changes_between_members_as_percent_of_their_mean_size": 7.9}, "HSE06 against r²SCAN+rVV10": {"on_each_member's_sign": {"agree": 2, "disagree": 0}, "on_each_pair's_order": {"agree": 1, "disagree": 0}, "mean_difference": -21.1, "mean_absolute_difference_as_percent_of_the_mean_size": 65.6, "mean_absolute_difference_in_changes_between_members_as_percent_of_their_mean_size": 38.2}}}, {"quantity": "the tetragonal (P4₂/nmc) phase's energy over that of the polar phase in the film's named orientation, in meV per formula unit", "methods_and_checks": ["DFT, from structures that the learned potential PET-MAD proposed. Each semilocal functional has its own relaxations, and any other method is a single point on those of r²SCAN+rVV10. A film is a bulk cell, strained from its own composition's stress-free polar phase. This phase takes its lowest orientation on that plane in r²SCAN+rVV10, while the polar one that it's set against isn't turned. The other methods mostly keep that orientation, which needn't be their lowest. The nearest checks against measurements follow, for r²SCAN+rVV10. The tetragonal phase's energy over the monoclinic's at 0 K, against the heats of that change in hot HfO2 and ZrO2: 28% too high on 2 values (mark 30%); the change is 98% off. This missed our marks. Whether the dopants with which one lab found a high remanent polarisation (Y, La, Sr, Ba, Nd, Sm and Er) favour polar over monoclinic HfO2, at 6.25%, more than those with a low one (Al, Ga, In, Mg, Co and Ni): 42 of 42 pairs go the right way. This met our marks. The order within either group wasn't tested. Which way HfO2's phases move with more Y, Sr, Ba, Mg or Ce, against experiment: 5 of 6 go the right way. This met our marks. The wrong one is Mg's."], "members": [{"member": "HfO2", "note": "Its own record lists a doubt. The cell that is listed as tetragonal is so only on average. It has distorted with the cell's own period, and only 53% of the Hf and Zr that could have eight bonds keep them. An undistorted tetragonal phase would lie higher.", "r²SCAN+rVV10": 53.7, "r²SCAN": 52.9, "PBEsol": 47.7, "LDA": 45.7, "HSE06": 47.6}, {"member": "ZrO2", "r²SCAN+rVV10": 18.6, "r²SCAN": 22.1, "PBEsol": 19.7, "LDA": 8.5, "HSE06": 24.8}], "agreement": {"margin": 2.0, "all methods": {"on_each_member's_sign": {"agree": 2, "disagree": 0}, "on_each_pair's_order": {"agree": 1, "disagree": 0}}, "r²SCAN against r²SCAN+rVV10": {"on_each_member's_sign": {"agree": 2, "disagree": 0}, "on_each_pair's_order": {"agree": 1, "disagree": 0}, "mean_difference": 1.35, "mean_absolute_difference_as_percent_of_the_mean_size": 5.9, "mean_absolute_difference_in_changes_between_members_as_percent_of_their_mean_size": 12.3}, "PBEsol against r²SCAN+rVV10": {"on_each_member's_sign": {"agree": 2, "disagree": 0}, "on_each_pair's_order": {"agree": 1, "disagree": 0}, "mean_difference": -2.45, "mean_absolute_difference_as_percent_of_the_mean_size": 9.8, "mean_absolute_difference_in_changes_between_members_as_percent_of_their_mean_size": 20.2}, "LDA against r²SCAN+rVV10": {"on_each_member's_sign": {"agree": 2, "disagree": 0}, "on_each_pair's_order": {"agree": 1, "disagree": 0}, "mean_difference": -9.05, "mean_absolute_difference_as_percent_of_the_mean_size": 25.0, "mean_absolute_difference_in_changes_between_members_as_percent_of_their_mean_size": 6.0}, "HSE06 against r²SCAN+rVV10": {"on_each_member's_sign": {"agree": 2, "disagree": 0}, "on_each_pair's_order": {"agree": 1, "disagree": 0}, "mean_difference": 0.05, "mean_absolute_difference_as_percent_of_the_mean_size": 17.0, "mean_absolute_difference_in_changes_between_members_as_percent_of_their_mean_size": 35.0}}}, {"quantity": "the best-oriented polar phase's energy over that of the polar phase in the film's named orientation, in meV per formula unit", "methods_and_checks": ["DFT, from structures that the learned potential PET-MAD proposed. Each semilocal functional has its own relaxations, and any other method is a single point on those of r²SCAN+rVV10. A film is a bulk cell, strained from its own composition's stress-free polar phase. This phase takes its lowest orientation on that plane in r²SCAN+rVV10, while the polar one that it's set against isn't turned. The other methods mostly keep that orientation, which needn't be their lowest. The nearest checks against measurements follow, for r²SCAN+rVV10. The tetragonal phase's energy over the monoclinic's at 0 K, against the heats of that change in hot HfO2 and ZrO2: 28% too high on 2 values (mark 30%); the change is 98% off. This missed our marks. Whether the dopants with which one lab found a high remanent polarisation (Y, La, Sr, Ba, Nd, Sm and Er) favour polar over monoclinic HfO2, at 6.25%, more than those with a low one (Al, Ga, In, Mg, Co and Ni): 42 of 42 pairs go the right way. This met our marks. The order within either group wasn't tested. Which way HfO2's phases move with more Y, Sr, Ba, Mg or Ce, against experiment: 5 of 6 go the right way. This met our marks. The wrong one is Mg's."], "members": [{"member": "HfO2", "r²SCAN+rVV10": 0.0, "r²SCAN": 0.0, "PBEsol": 0.0, "LDA": 0.0, "HSE06": 0.0}, {"member": "ZrO2", "r²SCAN+rVV10": 0.0, "r²SCAN": 0.0, "PBEsol": 0.0, "LDA": 0.0, "HSE06": 0.0}], "agreement": {"margin": 2.0, "all methods": {"on_each_member's_sign": {"agree": 0, "disagree": 0, "too_close_to_tell": 2}, "on_each_pair's_order": {"agree": 0, "disagree": 0, "too_close_to_tell": 1}}, "r²SCAN against r²SCAN+rVV10": {"on_each_member's_sign": {"agree": 0, "disagree": 0, "too_close_to_tell": 2}, "on_each_pair's_order": {"agree": 0, "disagree": 0, "too_close_to_tell": 1}, "mean_difference": 0.0, "mean_absolute_difference_as_percent_of_the_mean_size": null, "mean_absolute_difference_in_changes_between_members_as_percent_of_their_mean_size": null}, "PBEsol against r²SCAN+rVV10": {"on_each_member's_sign": {"agree": 0, "disagree": 0, "too_close_to_tell": 2}, "on_each_pair's_order": {"agree": 0, "disagree": 0, "too_close_to_tell": 1}, "mean_difference": 0.0, "mean_absolute_difference_as_percent_of_the_mean_size": null, "mean_absolute_difference_in_changes_between_members_as_percent_of_their_mean_size": null}, "LDA against r²SCAN+rVV10": {"on_each_member's_sign": {"agree": 0, "disagree": 0, "too_close_to_tell": 2}, "on_each_pair's_order": {"agree": 0, "disagree": 0, "too_close_to_tell": 1}, "mean_difference": 0.0, "mean_absolute_difference_as_percent_of_the_mean_size": null, "mean_absolute_difference_in_changes_between_members_as_percent_of_their_mean_size": null}, "HSE06 against r²SCAN+rVV10": {"on_each_member's_sign": {"agree": 0, "disagree": 0, "too_close_to_tell": 2}, "on_each_pair's_order": {"agree": 0, "disagree": 0, "too_close_to_tell": 1}, "mean_difference": 0.0, "mean_absolute_difference_as_percent_of_the_mean_size": null, "mean_absolute_difference_in_changes_between_members_as_percent_of_their_mean_size": null}}}, {"quantity": "the polar phase's gap, in eV", "methods_and_checks": ["DFT, from structures that the learned potential PET-MAD proposed. Each semilocal functional has its own relaxations, and any other method is a single point on those of r²SCAN+rVV10. A film is a bulk cell, strained from its own composition's stress-free polar phase. The gap counts a defect's level. The nearest checks against measurements follow. The HSE06 gap, against a film of Hf0.5Zr0.5O2: 6% too high on 1 value (mark 10%). This met our marks."], "members": [{"member": "HfO2", "r²SCAN+rVV10": 3.94, "r²SCAN": 4.01, "PBEsol": 3.5, "LDA": 3.49, "HSE06": 5.08}, {"member": "ZrO2", "r²SCAN+rVV10": 3.85, "r²SCAN": 3.9, "PBEsol": 3.42, "LDA": 3.41, "HSE06": 4.96}], "agreement": {"margin": 0.03, "all methods": {"on_each_member's_sign": {"agree": 2, "disagree": 0}, "on_each_pair's_order": {"agree": 1, "disagree": 0}}, "r²SCAN against r²SCAN+rVV10": {"on_each_member's_sign": {"agree": 2, "disagree": 0}, "on_each_pair's_order": {"agree": 1, "disagree": 0}, "mean_difference": 0.06, "mean_absolute_difference_as_percent_of_the_mean_size": 1.5, "mean_absolute_difference_in_changes_between_members_as_percent_of_their_mean_size": 22.2}, "PBEsol against r²SCAN+rVV10": {"on_each_member's_sign": {"agree": 2, "disagree": 0}, "on_each_pair's_order": {"agree": 1, "disagree": 0}, "mean_difference": -0.435, "mean_absolute_difference_as_percent_of_the_mean_size": 11.2, "mean_absolute_difference_in_changes_between_members_as_percent_of_their_mean_size": 11.1}, "LDA against r²SCAN+rVV10": {"on_each_member's_sign": {"agree": 2, "disagree": 0}, "on_each_pair's_order": {"agree": 1, "disagree": 0}, "mean_difference": -0.445, "mean_absolute_difference_as_percent_of_the_mean_size": 11.4, "mean_absolute_difference_in_changes_between_members_as_percent_of_their_mean_size": 11.1}, "HSE06 against r²SCAN+rVV10": {"on_each_member's_sign": {"agree": 2, "disagree": 0}, "on_each_pair's_order": {"agree": 1, "disagree": 0}, "mean_difference": 1.12, "mean_absolute_difference_as_percent_of_the_mean_size": 28.9, "mean_absolute_difference_in_changes_between_members_as_percent_of_their_mean_size": 33.3}}}, {"quantity": "the barrier to uniform reversal by the tetragonal structure, in meV per formula unit", "methods_and_checks": ["DFT, from structures that the learned potential PET-MAD proposed. Each semilocal functional has its own relaxations, and any other method is a single point on those of r²SCAN+rVV10. A film is a bulk cell, strained from its own composition's stress-free polar phase. A barrier is its top over the starting state, so it leaves out the larger climb from any lower structure on the way. Barriers have no measured values. The nearest checks against measurements follow, for r²SCAN+rVV10. The steepest slope of a uniform reversal's energy against its polarisation, on the route where it's least, against the coercive fields along c of (111) HfO2 films with Ce, Y or Zr: 7.7 times as large on 5 values (mark 50%). This missed our marks. Films switch by nuclei and moving walls."], "members": [{"member": "HfO2", "note": "Its own record lists a doubt. In r²SCAN the band by the tetragonal structure settled on another way than in r²SCAN+rVV10, so its top (67.6 meV per formula unit) isn't counted as this route's barrier.", "r²SCAN+rVV10": 68.4, "PBEsol": 64.4, "LDA": 63.3, "HSE06": 65.3}, {"member": "ZrO2", "r²SCAN+rVV10": 31.8, "r²SCAN": 31.8, "PBEsol": 32.0, "LDA": 29.0, "HSE06": 31.9}], "agreement": {"margin": 2.0, "all methods": {"on_each_member's_sign": {"agree": 2, "disagree": 0}, "on_each_pair's_order": {"agree": 1, "disagree": 0}}, "PBEsol against r²SCAN+rVV10": {"on_each_member's_sign": {"agree": 2, "disagree": 0}, "on_each_pair's_order": {"agree": 1, "disagree": 0}, "mean_difference": -1.9, "mean_absolute_difference_as_percent_of_the_mean_size": 4.2, "mean_absolute_difference_in_changes_between_members_as_percent_of_their_mean_size": 11.5}, "LDA against r²SCAN+rVV10": {"on_each_member's_sign": {"agree": 2, "disagree": 0}, "on_each_pair's_order": {"agree": 1, "disagree": 0}, "mean_difference": -3.95, "mean_absolute_difference_as_percent_of_the_mean_size": 7.9, "mean_absolute_difference_in_changes_between_members_as_percent_of_their_mean_size": 6.3}, "HSE06 against r²SCAN+rVV10": {"on_each_member's_sign": {"agree": 2, "disagree": 0}, "on_each_pair's_order": {"agree": 1, "disagree": 0}, "mean_difference": -1.5, "mean_absolute_difference_as_percent_of_the_mean_size": 3.2, "mean_absolute_difference_in_changes_between_members_as_percent_of_their_mean_size": 8.7}}}, {"quantity": "the barrier to uniform reversal across the cation planes, in meV per formula unit", "methods_and_checks": ["DFT, from structures that the learned potential PET-MAD proposed. Each semilocal functional has its own relaxations, and any other method is a single point on those of r²SCAN+rVV10. A film is a bulk cell, strained from its own composition's stress-free polar phase. A barrier is its top over the starting state, so it leaves out the larger climb from any lower structure on the way. Barriers have no measured values. The nearest checks against measurements follow, for r²SCAN+rVV10. The steepest slope of a uniform reversal's energy against its polarisation, on the route where it's least, against the coercive fields along c of (111) HfO2 films with Ce, Y or Zr: 7.7 times as large on 5 values (mark 50%). This missed our marks. Films switch by nuclei and moving walls."], "members": [{"member": "HfO2", "r²SCAN+rVV10": 181.1, "r²SCAN": 191.1, "PBEsol": 178.8, "LDA": 177.7, "HSE06": 205.6}, {"member": "ZrO2", "r²SCAN+rVV10": 147.0, "r²SCAN": 157.1, "PBEsol": 148.9, "LDA": 148.7, "HSE06": 176.0}], "agreement": {"margin": 2.0, "all methods": {"on_each_member's_sign": {"agree": 2, "disagree": 0}, "on_each_pair's_order": {"agree": 1, "disagree": 0}}, "r²SCAN against r²SCAN+rVV10": {"on_each_member's_sign": {"agree": 2, "disagree": 0}, "on_each_pair's_order": {"agree": 1, "disagree": 0}, "mean_difference": 10.0, "mean_absolute_difference_as_percent_of_the_mean_size": 6.1, "mean_absolute_difference_in_changes_between_members_as_percent_of_their_mean_size": 0.3}, "PBEsol against r²SCAN+rVV10": {"on_each_member's_sign": {"agree": 2, "disagree": 0}, "on_each_pair's_order": {"agree": 1, "disagree": 0}, "mean_difference": -0.2, "mean_absolute_difference_as_percent_of_the_mean_size": 1.3, "mean_absolute_difference_in_changes_between_members_as_percent_of_their_mean_size": 12.3}, "LDA against r²SCAN+rVV10": {"on_each_member's_sign": {"agree": 2, "disagree": 0}, "on_each_pair's_order": {"agree": 1, "disagree": 0}, "mean_difference": -0.85, "mean_absolute_difference_as_percent_of_the_mean_size": 1.6, "mean_absolute_difference_in_changes_between_members_as_percent_of_their_mean_size": 15.0}, "HSE06 against r²SCAN+rVV10": {"on_each_member's_sign": {"agree": 2, "disagree": 0}, "on_each_pair's_order": {"agree": 1, "disagree": 0}, "mean_difference": 26.8, "mean_absolute_difference_as_percent_of_the_mean_size": 16.3, "mean_absolute_difference_in_changes_between_members_as_percent_of_their_mean_size": 13.2}}}, {"quantity": "the barrier on the lowest free path found, in meV per formula unit", "methods_and_checks": ["DFT, from structures that the learned potential PET-MAD proposed. Each semilocal functional has its own relaxations, and any other method is a single point on those of r²SCAN+rVV10. A film is a bulk cell, strained from its own composition's stress-free polar phase. A barrier is its top over the starting state, so it leaves out the larger climb from any lower structure on the way. On a free path the rows of atoms needn't reverse in step, so its barrier depends on the cell's size. The main method is r²SCAN+rVV10. The other methods have only the saddle that is highest in the main one. Barriers have no measured values. The nearest checks against measurements follow, for r²SCAN+rVV10. The steepest slope of a uniform reversal's energy against its polarisation, on the route where it's least, against the coercive fields along c of (111) HfO2 films with Ce, Y or Zr: 7.7 times as large on 5 values (mark 50%). This missed our marks. Films switch by nuclei and moving walls."], "members": [{"member": "HfO2", "note": "Its own record lists a doubt. In PET-MAD the free path passes through a structure 50 meV per formula unit below both polar states. The barrier that is given counts from the start, and the climb out of that structure is larger.", "r²SCAN+rVV10": 39.8, "r²SCAN": 39.1, "PBEsol": 36.2, "LDA": 38.7, "HSE06": 40.6}, {"member": "ZrO2", "note": "Its rows are in step at its top.", "r²SCAN+rVV10": 30.7, "r²SCAN": 30.8, "PBEsol": 30.6, "LDA": 27.4, "HSE06": 31.0}], "agreement": {"margin": 2.0, "all methods": {"on_each_member's_sign": {"agree": 2, "disagree": 0}, "on_each_pair's_order": {"agree": 1, "disagree": 0}}, "r²SCAN against r²SCAN+rVV10": {"on_each_member's_sign": {"agree": 2, "disagree": 0}, "on_each_pair's_order": {"agree": 1, "disagree": 0}, "mean_difference": -0.3, "mean_absolute_difference_as_percent_of_the_mean_size": 1.1, "mean_absolute_difference_in_changes_between_members_as_percent_of_their_mean_size": 8.8}, "PBEsol against r²SCAN+rVV10": {"on_each_member's_sign": {"agree": 2, "disagree": 0}, "on_each_pair's_order": {"agree": 1, "disagree": 0}, "mean_difference": -1.85, "mean_absolute_difference_as_percent_of_the_mean_size": 5.2, "mean_absolute_difference_in_changes_between_members_as_percent_of_their_mean_size": 38.5}, "LDA against r²SCAN+rVV10": {"on_each_member's_sign": {"agree": 2, "disagree": 0}, "on_each_pair's_order": {"agree": 1, "disagree": 0}, "mean_difference": -2.2, "mean_absolute_difference_as_percent_of_the_mean_size": 6.2, "mean_absolute_difference_in_changes_between_members_as_percent_of_their_mean_size": 24.2}, "HSE06 against r²SCAN+rVV10": {"on_each_member's_sign": {"agree": 2, "disagree": 0}, "on_each_pair's_order": {"agree": 1, "disagree": 0}, "mean_difference": 0.55, "mean_absolute_difference_as_percent_of_the_mean_size": 1.6, "mean_absolute_difference_in_changes_between_members_as_percent_of_their_mean_size": 5.5}}}, {"quantity": "the polarisation that reverses by the tetragonal structure, in μC/cm²", "methods_and_checks": ["DFT, from structures that the learned potential PET-MAD proposed. Each semilocal functional has its own relaxations, and any other method is a single point on those of r²SCAN+rVV10. A film is a bulk cell, strained from its own composition's stress-free polar phase. The nearest checks against measurements follow, for r²SCAN+rVV10. The polarisation by the tetragonal route, against spontaneous ones inferred from Y-doped HfO2 films: 12% off on 3 values (mark 20%). This met our marks. That polarisation, against √3 times the remanent one of (111) HfO2 films with Ce, Y or Zr: 2.1 times as large on 5 values (mark 20%); the changes are 46% off; 2 of 2 go the right way. This missed our marks. A remanent value counts only the part of a film that is polar and switches."], "members": [{"member": "HfO2", "r²SCAN+rVV10": 50.1, "r²SCAN": 48.5, "PBEsol": 50.5, "LDA": 52.7}, {"member": "ZrO2", "r²SCAN+rVV10": 49.5, "r²SCAN": 47.7, "PBEsol": 50.2, "LDA": 51.9}], "agreement": {"margin": 0.3, "all methods": {"on_each_member's_sign": {"agree": 2, "disagree": 0}, "on_each_pair's_order": {"agree": 0, "disagree": 0, "too_close_to_tell": 1}}, "r²SCAN against r²SCAN+rVV10": {"on_each_member's_sign": {"agree": 2, "disagree": 0}, "on_each_pair's_order": {"agree": 1, "disagree": 0}, "mean_difference": -1.7, "mean_absolute_difference_as_percent_of_the_mean_size": 3.4, "mean_absolute_difference_in_changes_between_members_as_percent_of_their_mean_size": 33.3}, "PBEsol against r²SCAN+rVV10": {"on_each_member's_sign": {"agree": 2, "disagree": 0}, "on_each_pair's_order": {"agree": 0, "disagree": 0, "too_close_to_tell": 1}, "mean_difference": 0.55, "mean_absolute_difference_as_percent_of_the_mean_size": 1.1, "mean_absolute_difference_in_changes_between_members_as_percent_of_their_mean_size": 50.0}, "LDA against r²SCAN+rVV10": {"on_each_member's_sign": {"agree": 2, "disagree": 0}, "on_each_pair's_order": {"agree": 1, "disagree": 0}, "mean_difference": 2.5, "mean_absolute_difference_as_percent_of_the_mean_size": 5.0, "mean_absolute_difference_in_changes_between_members_as_percent_of_their_mean_size": 33.3}}}, {"quantity": "the polarisation that reverses across the cation planes, in μC/cm²", "methods_and_checks": ["DFT, from structures that the learned potential PET-MAD proposed. Each semilocal functional has its own relaxations, and any other method is a single point on those of r²SCAN+rVV10. A film is a bulk cell, strained from its own composition's stress-free polar phase. The nearest checks against measurements follow, for r²SCAN+rVV10. The polarisation by the tetragonal route, against spontaneous ones inferred from Y-doped HfO2 films: 12% off on 3 values (mark 20%). This met our marks. That polarisation, against √3 times the remanent one of (111) HfO2 films with Ce, Y or Zr: 2.1 times as large on 5 values (mark 20%); the changes are 46% off; 2 of 2 go the right way. This missed our marks. A remanent value counts only the part of a film that is polar and switches."], "members": [{"member": "HfO2", "r²SCAN+rVV10": 68.3, "r²SCAN": 69.3, "PBEsol": 67.9, "LDA": 67.8}, {"member": "ZrO2", "r²SCAN+rVV10": 67.2, "r²SCAN": 68.4, "PBEsol": 66.9, "LDA": 67.1}], "agreement": {"margin": 0.3, "all methods": {"on_each_member's_sign": {"agree": 2, "disagree": 0}, "on_each_pair's_order": {"agree": 1, "disagree": 0}}, "r²SCAN against r²SCAN+rVV10": {"on_each_member's_sign": {"agree": 2, "disagree": 0}, "on_each_pair's_order": {"agree": 1, "disagree": 0}, "mean_difference": 1.1, "mean_absolute_difference_as_percent_of_the_mean_size": 1.6, "mean_absolute_difference_in_changes_between_members_as_percent_of_their_mean_size": 18.2}, "PBEsol against r²SCAN+rVV10": {"on_each_member's_sign": {"agree": 2, "disagree": 0}, "on_each_pair's_order": {"agree": 1, "disagree": 0}, "mean_difference": -0.35, "mean_absolute_difference_as_percent_of_the_mean_size": 0.5, "mean_absolute_difference_in_changes_between_members_as_percent_of_their_mean_size": 9.1}, "LDA against r²SCAN+rVV10": {"on_each_member's_sign": {"agree": 2, "disagree": 0}, "on_each_pair's_order": {"agree": 1, "disagree": 0}, "mean_difference": -0.3, "mean_absolute_difference_as_percent_of_the_mean_size": 0.4, "mean_absolute_difference_in_changes_between_members_as_percent_of_their_mean_size": 36.4}}}]}